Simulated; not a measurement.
{"formula": "Pd3GaAs", "space_group": "Pmc2_1", "property": "relaxed structure and formation energy", "method": {"name": "r²SCAN", "program": "dft", "known_error": "On compounds other than oxides and halides in our tests, it missed measured formation enthalpies by 0.06 eV per atom and volumes by 1.6% on average. Its competing phases and elements may have used any of our builds. Put on one zero, their energies agreed within 0.13 meV per atom in nine of ten, but about one magnetic run in fifty ended in another state."}, "notes": ["A learned potential took the relaxation's first steps, and DFT finished it. No distortion of lower symmetry was looked for, except any that an order of spins or orbitals brings, so the crystal may be unstable against one.", "The hull is built from a list of measured and predicted phases of these elements, in the same method. Most of those were relaxed by a learned potential and then loosely by DFT, which in a few left the potential's cell as it was.", "In our tests the cohesive energies of 22 transition metals missed by 0.4 eV per atom on average, and a compound carries its elements' errors in proportion.", "The states at the Fermi level are averaged over about 0.1 eV.", "A label such as Pd1 counts that element's sites, in the structure's order.", "Our list of phases has no other structure of this formula, so none was compared."], "values": {"formation_energy_eV_per_atom": -0.448, "energy_above_hull_meV_per_atom": 92, "cohesive_energy_eV_per_atom": 4.05, "band_gap_eV": 0.0, "states_at_fermi_level_per_eV_per_atom": 0.37, "unenhanced_sommerfeld_coefficient_mJ_per_K2_per_mol_of_atoms": 0.86, "density_g_per_cm3": 8.96, "volume_Å3_per_atom": 17.19, "magnetic_order": "none", "dimensions_of_bonding": 3, "is_polar": true, "nearest_neighbours_Å": {"Pd–As": 2.45, "Pd–Ga": 2.5}, "neighbours": {"Pd1": "1 As at 2.51 Å, 4 Ga (2 at 2.56 and 2 at 2.91 Å) and 8 Pd at 2.83 to 3.00 Å", "Pd2": "2 As at 2.45 Å, 2 Ga at 2.50 Å and 4 Pd (1 at 2.84, 2 at 2.85 and 1 at 2.87 Å) [1 more As at 3.30 Å]", "Pd3": "2 As at 2.48 Å, 3 Ga (1 at 2.54, 1 at 2.58 and 1 at 3.16 Å) and 6 Pd (2 at 2.83, 2 at 2.85 and 2 at 3.00 Å)", "Ga": "9 Pd (6 at 2.50 to 2.58 and 3 at 2.91 to 3.16 Å)", "As": "5 Pd (2 at 2.45, 2 at 2.48 and 1 at 2.51 Å)"}, "shortest_distances_of_other_pairs_Å": {"Ga–Ga": 3.57}, "lowest_mixture_of_other_formulas": [{"formula": "Pd2Ga", "space_group": "Pnma", "share_of_atoms": 0.4, "formation_energy_eV_per_atom": -0.645, "structure_is_from": "the Materials Project"}, {"formula": "Pd4GaAs", "space_group": "Pnma", "share_of_atoms": 0.4, "formation_energy_eV_per_atom": -0.532, "structure_is_by_analogy": true}, {"formula": "PdAs2", "space_group": "Pa-3", "share_of_atoms": 0.2, "formation_energy_eV_per_atom": -0.345, "structure_is_from": "the Materials Project"}], "energy_above_that_mixture_meV_per_atom": 92}, "structure": {"cell": {"a": 4.065, "b": 7.433, "c": 5.692}, "sites": [["Pd", "2a", 0, 0.0608, 0], ["Pd", "2a", 0, 0.3109, 0.3848], ["Pd", "2b", 0.5, 0.194, 0.7003], ["Ga", "2b", 0.5, 0.1449, 0.2509], ["As", "2a", 0, 0.3653, 0.8092]], "relaxed_in": "r²SCAN", "before_relaxation": {"source": "a calculated one from the Alexandria database", "space_group": "Pmc2_1", "cell": {"a": 4.112, "b": 7.496, "c": 5.721}, "sites": [["Pd", "2a", 0, 0.0583, 0], ["Pd", "2a", 0, 0.3116, 0.3861], ["Pd", "2b", 0.5, 0.1951, 0.7029], ["Ga", "2b", 0.5, 0.1466, 0.2496], ["As", "2a", 0, 0.3648, 0.8134]]}}, "notes_on_the_results": {"notes": ["The formation energy is relative to fcc Pd (ferromagnetic in r²SCAN, unlike the real metal; the moments lower that metal by about 10 meV per Pd atom), α-Ga and black As (not its usual form).", "No lower state came from starting with parallel spins."]}, "run_times": {"relaxation_and_ground_state": ["The learned potential PET-MAD, first guess at the structure, which DFT may not use (10 atoms): 18 s on 4 vCPUs (AMD EPYC).", "r²SCAN single point, 5 runs (10 atoms): from 18 s (48 k-points, spin-polarised) to 59 s (200 k-points, spin-polarised, light settings) on 4 vCPUs (Intel Xeon), summing to 3.5 min.", "r²SCAN relaxation, 2 runs (10 atoms): 24 s (224 k-points, 5 steps) and 44 s (540 k-points, 4 steps) on 16 vCPUs (Intel Xeon).", "r²SCAN single point with band energies (10 atoms, 280 k-points, bands at 250 k-points): 27 s on 16 vCPUs (Intel Xeon).", "Together these used 40 vCPU-minutes."]}}